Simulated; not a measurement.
{"formula": "LaYTe3", "space_group": "Cmcm", "property": "surface energy and band edges", "of": {"face": "(0 2 1)", "termination": "half a plane of Y, with Te at 0.88 Å beneath it as cut"}, "method": {"name": "r²SCAN+rVV10 on a slab, with HSE06 for the band edges that are marked so", "program": "dft", "known_error": "In our tests on ten faces, ionisation energies were on average 0.4 eV off in HSE06 and 0.8 in r²SCAN, and up to 1.1 and 1.7 too low (MgO), and seven faces' affinities 0.3 and 0.4 eV off on average, and up to 0.9 and 1.2; the surface energy is untested."}, "notes": ["The cut leaves half of one plane on each side, and a face that ends in a whole plane can have very different values.", "The slab is bare and stoichiometric. A learned potential (PET-OMat) chose its cut and starting positions, from which r²SCAN+rVV10 relaxed it, with its middle held. A reconstruction may have been missed.", "The remaining notes are on the crystal's structure and ground state.", "With spin–orbit coupling a gap in r²SCAN+rVV10 is usually too narrow, so it needn't be nearer the real one than the gap without."], "caution": "Some of these results are doubtful; see the notes after them.", "structure": {"cell": {"a": 4.362, "b": 14.216, "c": 10.85}, "sites": [["La", "4c", 0, 0.25, 0.25], ["Y", "4a", 0, 0, 0], ["Te", "4c", 0, 0.9134, 0.25], ["Te", "8f", 0, 0.3549, 0.562]], "relaxed_in": "r²SCAN+rVV10", "starting_structure": "a calculated one from the Alexandria database", "slab": {"atoms": 80, "thickness_A": 23.8, "surface_cell": {"a": 8.72, "b": 13.15, "gamma": 80.5}}}, "values": {"surface_energy_J_per_m2": 0.63, "ionisation_energy_eV": 5.19, "electron_affinity_eV": 4.88, "ionisation_energy_hse06_eV": 5.35, "electron_affinity_hse06_eV": 4.78, "gap_at_face_eV": 0.31, "tensile_surface_stress_averaged_over_directions_N_per_m": -0.1, "outer_atoms_move_out_from_slab_middle_A": {"Y": -1.42}}, "ground_state": {"method": "r²SCAN+rVV10", "program": "dft", "energy_above_hull_meV_per_atom": 5, "magnetic_order": "none"}, "notes_on_the_results": {"notes": ["Relaxing forms new Y–Te bonds of 3.06 Å in place of severed ones.", "It moves Y atoms by up to 2.1 Å, so the values are of a face that has rearranged, and may no longer end as it was cut.", "The cut breaks 7.1 La–Te (3.34 Å) and 5.3 Y–Te (2.98 to 3.08 Å) bonds per nm², for the two new faces together.", "The values leave out spin–orbit coupling, which takes the crystal's gap from 0.31 to 0.14 eV, and can move both band edges.", "The remaining notes are on the crystal's structure and ground state.", "In r²SCAN+rVV10, a gap as narrow as this crystal's is often half the real one, or less."]}, "run_times": {"this_property": ["The learned potential PET-OMat, first guess at the structure, which DFT may not use (10 atoms): 7 s on 4 vCPUs (Intel Xeon).", "The learned potential PET-OMat, screening and relaxations of candidate slabs, 3 runs (at most 128 atoms): from 50 s (1 face) to 7.5 min (13 faces) on 16 vCPUs (AMD EPYC), summing to 9.9 min.", "r²SCAN+rVV10 relaxation in a fixed cell, 6 runs (cell with vacuum): from 38 s (20 atoms, 12 k-points, 6 steps) to 2.1 min (80 atoms, 6 k-points, 6 steps) on 16 vCPUs, summing to 8.0 min.", "r²SCAN+rVV10 single point, 8 runs: from 15 s (20 atoms, 72 k-points) to 2.0 min (80 atoms, 12 k-points, cell with vacuum) on 16 vCPUs (AMD EPYC), summing to 6.3 min.", "r²SCAN+rVV10 single point, 4 runs: from 37 s (10 atoms, 112 k-points) to 71 s (20 atoms, 14 k-points, cell with vacuum) on 4 vCPUs, summing to 3.3 min.", "r²SCAN+rVV10 single point with band energies, 3 runs (cell with vacuum): from 1.7 min (50 atoms, 14 k-points, bands at 21 k-points) to 5.2 min (80 atoms, 12 k-points, bands at 17 k-points) on 16 vCPUs (AMD EPYC), summing to 8.7 min.", "r²SCAN+rVV10 single point with band energies, 2 runs (10 atoms, bands at 1 k-point): 12 s (48 k-points) and 12 s (81 k-points) on 4 vCPUs (AMD EPYC).", "HSE06 single point with band energies (10 atoms, 48 k-points, bands at 1 k-point): 31 s on 16 vCPUs (AMD EPYC).", "HSE06 single point, 3 runs (cell with vacuum): from 86 s (20 atoms, 8 k-points) to 3.5 min (60 atoms, 4 k-points) on 16 vCPUs (AMD EPYC), summing to 6.3 min.", "Together these used 11 vCPU-hours.", "These runs were for 3 cuts of its faces together."]}}